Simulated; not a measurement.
{"formula": "ZnGa2O4", "space_group": "Imma", "property": "quasiparticle band gap", "method": {"name": "G₀W₀ from r²SCAN with the DFT code's correction for the incomplete basis and the self-energy's off-diagonal terms, without phonons or spin–orbit coupling, but for the values that name the coupling", "program": "The DFT code, with the basis correction and the off-diagonal terms from", "known_error": "In our tests on 8 compounds of Zn, G₀W₀ from r²SCAN with the basis correction and the self-energy's diagonal alone missed 4 measured band gaps by 0.3 eV on average (by 11% in the median) and by 0.6 at worst, and was too wide in 3 and too narrow in 1. It lay from 0.13 eV below to 1.20 eV above the 4 measured optical gaps, which excitons can lower, and differed from them by 18% in the median. Spin–orbit coupling was included in those tests. This record also has the off-diagonal terms, which usually narrow the gaps of Zn's oxides. With them and with spin–orbit coupling, in 3 compounds of Zn, G₀W₀ from r²SCAN missed 3 measured band gaps by 0.2 eV on average (by 9% in the median) and by 0.3 at worst, and was too wide in 2 and too narrow in 1."}, "notes": ["For the gap with spin–orbit coupling, each band edge is moved as the coupling moves it in r²SCAN.", "Excitons absorb light below this gap: by some tens of meV in a covalent semiconductor, by up to several tenths of an eV in an oxide, and by 1 to 4 eV where molecular ions or separate groups, such as NO₂⁻ or VO₄³⁻, hold them.", "Coordinates of k are in the reciprocal axes of the conventional cell."], "caution": "Some of these results are doubtful; see the notes after them.", "structure": {"cell": {"a": 5.811, "b": 5.934, "c": 8.328}, "sites": [["Zn", "4c", 0.25, 0.25, 0.25], ["Ga", "4a", 0, 0, 0], ["Ga", "4e", 0, 0.25, 0.6347], ["O", "8h", 0, 0.005, 0.2354], ["O", "8i", 0.2352, 0.25, 0.9979]], "relaxed_in": "r²SCAN", "starting_structure": "a guess, made by putting other elements into another crystal's structure, and relaxing or resizing it with learned potentials"}, "values": {"band_gap_eV": 4.14, "gap_type": "direct, or nearly so", "valence_top_at": "Γ", "conduction_bottom_at": "Γ", "least_direct_gap_eV": 4.14, "numerical_error_eV": 0.25, "quasiparticle_weight_at_valence_top": 0.78, "quasiparticle_weight_at_conduction_bottom": 0.84, "gap_between_the_same_states_in_r²SCAN_eV": 2.08, "gap_between_the_same_states_with_bare_exchange_eV": 12.6, "band_gap_with_spin_orbit_eV": 4.14, "least_direct_gap_with_spin_orbit_eV": 4.14}, "ground_state": {"method": "r²SCAN", "program": "dft", "energy_above_hull_meV_per_atom": 57, "band_gap_eV": 2.08, "magnetic_order": "none"}, "notes_on_the_results": {"notes": ["Other k-points, in another valley or along a flat band, lie so near an edge in energy that whether the gap is direct is too close to tell. Taken at face value, the valence band is 0.02 eV lower at a point near k = (0, 0, 0.57) than at Γ.", "On 45 k-points, with the screening and the empty bands cut off at 100 eV, G₀W₀'s gap is an unconverged 3.73 eV between the two states that form the edges with the basis correction, but before the bands mix. Extrapolating the mesh, from 16 and 45 points, changes that by 0.00 eV. The DFT code's own correction for the incomplete basis, taken from two further runs on that finer mesh, one without it and one with it and with the program's own choice of bands and screening cutoff, changes it by +0.51 eV. The self-energy's off-diagonal terms, which let the bands mix, are from one more run on that mesh, and change the gap by −0.11 eV. The numerical error is about ±0.25 eV, mostly from the basis. The basis's share of that error isn't measured for this crystal, but is taken as 40% of the correction, and at least 0.25 eV. That of the mixing isn't estimated, and is left out.", "Where r²SCAN mixes Zn's filled 3d levels into the valence top, the off-diagonal terms can undo part of that and raise the top, though no second code has checked by how much.", "The weights Z, the gaps between the same states and any remark on the bands' order are for the states before they mix.", "The compact d levels of Zn converge very slowly with the basis in GW, so where they form a band edge, the gap rests on the DFT code's correction for that basis, and may be off by a few tenths of an eV. Its accuracy isn't established for Zn, where the error may be larger.", "Spin–orbit coupling changes r²SCAN's gap by under 0.02 eV.", "The quasiparticle equation is linearised, but for the off-diagonal terms' effect, which is the difference between its roots with and without them. The weights Z are from the runs without the basis correction.", "The DFT code gives the quasiparticle levels and their correction for the basis, and our own scripts extrapolate them in k-points and interpolate them onto a denser mesh of k-points.", "The remaining notes are on the crystal's structure and ground state.", "The crystal lies 57 meV per atom above another structure of this formula, one from the Materials Project in space group Fd-3m."]}, "run_times": {"this_property": ["G₀W₀@r²SCAN quasiparticle energies with their ground state, 2 runs (14 atoms, 388 bands, 100 eV screening cutoff): 12 s (16 k-points) and 24 s (45 k-points) on 4 vCPUs (AMD EPYC).", "r²SCAN single point with band energies (14 atoms, 4×4×4 k-mesh, bands at 14 k-points): 8 s on 4 vCPUs (AMD EPYC).", "G₀W₀@r²SCAN quasiparticle energies without the basis correction, with their ground state (14 atoms, 45 k-points, 388 bands, 100 eV screening cutoff): 42 s on 4 vCPUs (Intel Xeon).", "G₀W₀@r²SCAN quasiparticle energies with the basis correction, with their ground state (14 atoms, 45 k-points, 275 bands, 100 eV screening cutoff): 49 s on 4 vCPUs (Intel Xeon).", "G₀W₀@r²SCAN quasiparticle energies with the basis correction and off-diagonal terms, with their ground state (14 atoms, 45 k-points, 275 bands, 100 eV screening cutoff): 63 s on 4 vCPUs (Intel Xeon).", "r²SCAN+SOC single point with band energies (14 atoms, 4×4×4 k-mesh, with a search for the band edges over many further k-points): 11 s on 16 vCPUs (Intel Xeon).", "Together these used 16 vCPU-minutes."]}}